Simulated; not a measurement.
{"formula": "NbV3O8", "space_group": "Cm", "property": "lattice thermal conductivity", "of": {"temperature_K": 600}, "method": {"name": "the phonons' Boltzmann equation with three-phonon, four-phonon and isotope scattering but none by spins, and wave-like tunnelling between branches, on forces from r²SCAN+U", "program": "The DFT code, phono3py 4.13 and FourPhonon 1.3, with our own scripts for the force constants", "known_error": "In our test of r²SCAN near 300 K on 7 crystals with such strongly damped phonons, it was typically a factor of 1.4 from the measured value, and mostly too low. None of those was a metal or a magnet, or held hydrogen."}, "notes": ["Nb and V are ordered here on sites with like surroundings, over which a real sample may mix them at random. The conductivity is the ordered model's. Scattering by disorder is left out, so the disordered alloy's may be several times lower, above all where it mixes unlike masses.", "The conductivity is a mean over directions, for the perfect lattice as it is at 0 K, whether or not that survives to this temperature.", "The force constants were fitted to the forces in 70 randomly displaced supercells, with Born charges found by perturbation theory with PBEsol+U, on the crystal as relaxed in that, with a U of 2.4 eV on V.", "The strongest bonds set the cubic forces' share, which says little of a loosely held atom.", "The carriers' medians are weighted by the heat that each mode carries, and that of the free path needn't be the product of the other two. These medians follow whichever modes still carry the heat, so more scattering can raise them.", "Branches are counted from the lowest at each wavevector.", "The phonons' mesh has 910 wavevectors, and a listed mode's share of the heat is that of all its equivalent wavevectors together. The modes nearest Γ also stand for the longer waves that the mesh misses, so their shares, and those of the lowest frequencies, depend on the mesh.", "Tunnelling between branches is in the conductivity, and is left out of the shares of the heat and of the medians.", "The grains' walls are taken to scatter every phonon. The values by axis within one grain have the bulk crystal's tunnelling.", "An element's sites are numbered in the order in which the structure lists them.", "The heat capacity and the diffusivity too are the vibrations' alone.", "Wavevectors q are in the reciprocal axes of the conventional cell.", "The remaining notes are on the crystal's structure and ground state.", "In our tests on oxides, the gap in r²SCAN with a U missed measured ones by 0.5 eV on average, and was about as often too wide as too narrow.", "r²SCAN+U can choose the wrong magnetic order, or give one to a crystal that really has none."], "caution": "Some of these results are doubtful; see the notes after them.", "structure": {"cell": {"a": 12.191, "b": 3.794, "c": 6.59, "beta": 106.45}, "sites": [["Nb", "2a", 0, 0, 0], ["V", "2a", 0.0998, 0, 0.5808], ["V", "2a", 0.2956, 0, 0.9725], ["V", "2a", 0.3963, 0, 0.5445], ["O", "2a", 0.0635, 0, 0.2816], ["O", "2a", 0.1352, 0, 0.9068], ["O", "2a", 0.2497, 0, 0.6453], ["O", "2a", 0.3332, 0, 0.2889], ["O", "2a", 0.4617, 0, 0.9357], ["O", "2a", 0.5569, 0, 0.5713], ["O", "2a", 0.8342, 0, 0.9837], ["O", "2a", 0.9371, 0, 0.6283]], "relaxed_in": "r²SCAN+U (U = 1 eV on V)", "starting_structure": "a calculated one from the Materials Project"}, "values": {"conductivity_W_per_m_K": 3.4, "conductivity_by_axis_W_per_m_K": {"a": 2.8, "b": 4.3, "c": 2.9}, "principal_conductivities_W_per_m_K": [2.8, 3.0, 4.3], "isotopically_pure_conductivity_W_per_m_K": 3.4, "conductivity_in_100_nm_grains_W_per_m_K": 2.8, "conductivity_by_axis_within_one_100_nm_grain_W_per_m_K": {"a": 2.4, "b": 3.6, "c": 2.3}, "frequency_below_which_heat_is_carried_in_100_nm_grains_cm-1": {"50%": 84, "90%": 323}, "percent_of_heat_by_the_lowest_three_branches_in_100_nm_grains": 72, "lattice_thermal_diffusivity_mm2_per_s": 1.1, "isochoric_heat_capacity_MJ_per_m3_K": 3.12, "heat_carriers": {"median_free_path_nm": 14, "median_speed_km_per_s": 3.5, "median_lifetime_ps": 3.6, "percent_of_heat_capacity_that_carries_half_the_heat": 0.71}, "frequency_below_which_heat_is_carried_cm-1": {"50%": 74, "90%": 288}, "percent_of_heat_by_frequency_cm-1": {"0 to 50": 29, "50 to 100": 40, "100 to 150": 12, "150 to 200": 4, "200 to 250": 3, "250 to 300": 3, "300 to 350": 3, "350 to 400": 1, "over 400": 5}, "percent_of_heat_by_branch": {"1": 32, "2": 28, "3": 19, "4": 2, "5": 2, "6": 1, "7 to 36": 16}, "modes_that_carry_the_most_heat": [{"branch": 2, "at": "q = (0, 1/13, 0)", "equivalent_wavevectors": 2, "frequency_cm-1": 24, "speed_km_per_s": 3.6, "lifetime_ps": 56, "percent_of_heat": 3.2}, {"branch": 1, "at": "q = (0, 0, 1/7)", "equivalent_wavevectors": 2, "frequency_cm-1": 23, "speed_km_per_s": 3.0, "lifetime_ps": 53, "percent_of_heat": 2.3}, {"branch": 2, "at": "q = (0, 0, 1/7)", "equivalent_wavevectors": 2, "frequency_cm-1": 25, "speed_km_per_s": 3.4, "lifetime_ps": 39, "percent_of_heat": 2.1}, {"branch": 3, "at": "q = (1/5, 0, 0)", "equivalent_wavevectors": 2, "frequency_cm-1": 44, "speed_km_per_s": 7.5, "lifetime_ps": 11, "percent_of_heat": 2.1}, {"branch": 1, "at": "q = (0, 1/13, 0)", "equivalent_wavevectors": 2, "frequency_cm-1": 22, "speed_km_per_s": 3.7, "lifetime_ps": 33, "percent_of_heat": 2.0}, {"branch": 1, "at": "q = (0, 1/13, 1/7)", "equivalent_wavevectors": 4, "frequency_cm-1": 32, "speed_km_per_s": 3.3, "lifetime_ps": 20, "percent_of_heat": 1.7}, {"branch": 2, "at": "q = (1/5, 0, 0)", "equivalent_wavevectors": 2, "frequency_cm-1": 21, "speed_km_per_s": 3.9, "lifetime_ps": 32, "percent_of_heat": 1.7}, {"branch": 1, "at": "q = (1/5, 1/13, 0)", "equivalent_wavevectors": 4, "frequency_cm-1": 32, "speed_km_per_s": 3.6, "lifetime_ps": 17, "percent_of_heat": 1.6}], "heat_capacity_weighted_anharmonic_linewidth_percent_of_frequency": 4.8, "cubic_forces_at_classical_thermal_displacements_percent_of_harmonic": 23, "four_phonon_percent_of_heat_carrying_phonons_scattering": 13, "tunnelling_percent_of_conductivity": 21}, "ground_state": {"method": "r²SCAN+U", "program": "dft", "energy_above_hull_meV_per_atom": 30, "magnetic_order": "antiferromagnetic"}, "notes_on_the_results": {"notes": ["The direction of the lowest principal value lies 25° from a.", "The forces are those of the antiferromagnetic state that was calculated, at 0 K. Its spins or orbitals then have less symmetry than the crystal, so the fit averages the force constants over their domains, and misses the harmonic forces by 2.7%. Heat that the spins carry is left out, and so is their scattering of phonons. That scattering would lower the lattice's part, above all where the spins are disordered. In our test at 300 K, MnF₂, MnO and MnTe, and NiO and Fe₂O₃ with a U, came out at 0.7 to 1.4 times their measured conductivities, but Cr₂O₃ at 3.4 times.", "The conductivity would be 13% higher without four-phonon scattering, and unchanged in the relaxation-time approximation.", "Our own correction for the longest sound waves, which phono3py's mesh samples poorly, gives 11% of the conductivity.", "Tunnelling isn't calculated again for the mean values without four-phonon scattering, with one isotope of each element and in grains, but is held at 0.70 W/(m K).", "By the fitted force constants, the lowest optical mode at Γ is 127 cm⁻¹, moving the atoms mostly along b, with 50% of its kinetic energy on V (39% on V1), 36% on Nb and 14% on O; and the lowest mode of the waves that double the cell, at the zone-boundary point q = (1, 0, 0), is 52 cm⁻¹, moving the atoms mostly along b, with 41% of its kinetic energy on V (15% on V1 and 14% on V2), 31% on Nb and 28% on O.", "At 600 K its phonons are strongly damped. Heat then also shifts their frequencies, which is left out, and can change the value by a third or more.", "A separate calculation of its harmonic spectrum, by frozen waves, found no imaginary mode at its own wavevectors."]}, "run_times": {"this_property": ["Drawing of randomly displaced supercells: 3 s on 4 vCPUs (AMD EPYC).", "r²SCAN+U single point, 12 runs (spin-polarised): from 6 s (120 atoms, 6 k-points) to 9 s (96 atoms, 2×2×2 k-mesh) on one H100 GPU, summing to 92 s.", "r²SCAN+U single point, 39 runs (spin-polarised): from 84 s (72 atoms, 2×2×2 k-mesh) to 12 min (120 atoms, 4 k-points) on 4 vCPUs, summing to 3.6 h.", "r²SCAN+U single point, 23 runs (spin-polarised): from 64 s (72 atoms, 2×2×2 k-mesh) to 6.5 min (120 atoms, 2×2×2 k-mesh) on 16 vCPUs, summing to 60 min.", "PBEsol+U single point, 4 runs (24 atoms, spin-polarised): from 9 s (18 k-points, light settings) to 34 s (36 k-points) on 4 vCPUs (AMD EPYC), summing to 71 s.", "PBEsol+U single point (24 atoms, 140 k-points, spin-polarised): 23 s on 16 vCPUs (AMD EPYC).", "PBEsol+U search for the lowest filling of the orbitals, 2 runs (24 atoms, 12 k-points, spin-polarised, light settings): 10 to 50 s each on 4 vCPUs (AMD EPYC).", "PBEsol+U relaxation (24 atoms, 36 k-points, spin-polarised, 7 steps): 24 s on 16 vCPUs (AMD EPYC).", "PBEsol+U single point with band energies, 2 runs (24 atoms, 140 k-points, spin-polarised): 36 s (bands at 37 k-points) and 1.7 min (bands at 101 k-points) on 16 vCPUs.", "PBEsol+U DFPT permittivity and Born charges with their ground state (24 atoms, 80 k-points, 96-point k-mesh for the field's response in a reduced basis, spin-polarised): 8.6 min on 16 vCPUs (AMD EPYC).", "phono3py and FourPhonon, phonon Boltzmann transport with three-phonon scattering and randomly sampled four-phonon processes, after a fit of force constants to given forces (12 atoms, 910 three-phonon q-points): 8.2 min on 16 vCPUs (Intel Xeon).", "Together these used 36 vCPU-hours and 92 s of an H100."]}}